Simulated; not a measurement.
{"formula": "Na3VO3S", "space_group": "R3c", "property": "dielectric response", "method": {"name": "r²SCAN perturbation theory, at 0 K", "program": "dft", "known_error": "In our tests against measurements, in r²SCAN, electronic permittivities under 5, in transition metals' compounds, were typically 10% off (4 crystals), and static ones under 20 were 4% off (85, mostly measured at room temperature)."}, "notes": ["The indices and the reflectance, at normal incidence, hold well below the gap and above the vibrations, and the polarisability is by Clausius and Mossotti's relation. A single permittivity is a mean over directions, and the single index and the reflectance follow from the mean electronic permittivity. The principal indices are listed lowest first, and the birefringence is their spread.", "Tensors have x along a and y in the plane of a and b, and a Born tensor is that of the atom at its site's listed position, with a row for each direction of the field.", "The listed frequencies are harmonic, at Γ and transverse, with each degenerate set given once. Stability away from Γ wasn't calculated.", "The static permittivity is for a cell that keeps its shape, so it leaves out any part from a piezoelectric strain.", "The remaining notes are on the crystal's structure and ground state.", "In a chromate or an alkali metal's vanadate, the gap in r²SCAN can be too wide, as four were by 15 to 23% in our tests."], "structure": {"cell": {"a": 8.51, "c": 12.164}, "sites": [["Na", "18b", -0.0003, 0.309, 0], ["V", "6a", 0, 0, 0.2176], ["O", "18b", 0.0002, 0.1888, 0.1742], ["S", "6a", 0, 0, 0.4009]], "relaxed_in": "r²SCAN", "starting_structure": "a calculated one from the Materials Project"}, "values": {"static_permittivity": 6.67, "electronic_permittivity": 3.13, "ionic_permittivity": 3.54, "refractive_index": 1.77, "principal_refractive_indices": [1.719, 1.719, 1.864], "birefringence": 0.145, "reflectance_below_the_gap": 0.077, "electronic_polarisability_Å3_per_formula_unit": 12.6, "static_permittivity_tensor": [[6.71, 0, 0], [0, 6.71, 0], [0, 0, 6.58]], "electronic_permittivity_tensor": [[2.96, 0, 0], [0, 2.96, 0], [0, 0, 3.47]], "born_charges_e": [{"site": "Na", "mean": 1.11, "tensor": [[1.19, 0.01, -0.05], [-0.01, 1.12, -0.19], [-0.16, 0.04, 1.02]]}, {"site": "V", "mean": 2.87, "tensor": [[2.72, -0.04, 0], [0.04, 2.72, 0], [0, 0, 3.17]]}, {"site": "O", "mean": -1.57, "tensor": [[-1.27, 0.82, -0.31], [0.76, -2.16, 0.57], [-0.46, 0.86, -1.29]]}, {"site": "S", "mean": -1.48, "tensor": [[-1.04, 0.1, 0], [-0.1, -1.04, 0], [0, 0, -2.35]]}], "infrared_active_frequencies_cm-1": [97, 101, 115, 128, 148, 156, 161, 163, 171, 200, 208, 214, 231, 306, 310, 356, 364, 371, 452, 847, 851, 885], "permittivity_that_each_adds": [0.06, 0.0, 0.05, 0.29, 0.04, 0.05, 0.55, 0.04, 0.64, 0.25, 0.43, 0.32, 0.19, 0.01, 0.01, 0.02, 0.0, 0.0, 0.23, 0.08, 0.29, 0.0], "other_optical_frequencies_cm-1": [89, 154, 181, 208, 223, 343, 472, 857], "highest_polar_longitudinal_frequency_cm-1": 914}, "ground_state": {"method": "r²SCAN", "program": "dft", "energy_above_hull_meV_per_atom": 0, "magnetic_order": "none"}, "notes_on_the_results": {"notes": ["Of the 3.54 that the ions add to the mean permittivity, 0.64 comes from the vibration at 171 cm⁻¹ (kinetic energy 60% S, 26% Na and 11% O), 0.55 from that at 161 cm⁻¹ (52% Na, 19% O, 15% V and 14% S) and 0.43 from that at 208 cm⁻¹ (77% Na and 12% O). The lowest vibration that adds 0.1 or more is at 128 cm⁻¹ (88% Na), and adds 0.29. The polar vibrations' mean frequency, weighted by what each adds and taken over inverse squares, is 188 cm⁻¹. That leaves out those under 115 cm⁻¹, which together add only 0.06.", "The lowest optical vibration's kinetic energy is 31% V, 28% O, 24% Na and 17% S, and the highest one's 65% O and 34% V."]}, "run_times": {"this_property": ["r²SCAN DFPT Γ-point phonons, permittivity and Born charges with their ground state (16 atoms, 50 k-points, further k-points of its own for the field's response): 32 s on 16 vCPUs (AMD EPYC)."]}}